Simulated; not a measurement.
{"film": "amorphous In–Ga–Zn oxide (In:Ga:Zn = 3:1:2)", "defect": "one added H", "method": "Plane-wave PAW DFT in VASP 6.6.1, with the potentials In_d, Ga_d_GW, Zn, O and H, at 450 eV, in a periodic amorphous cell of about 72 metal atoms, made self-consistent at the one k-point (¼, ¼, ¼). Each run begins with a rough one in PBEsol, which in a charged cell gives a BRMIX warning, as it starts from neutral atoms. Every run is a single point at a structure that r²SCAN relaxed in our DFT code, in a cell that a learned potential had quenched. A defect's structure is a minimum from a search about one site. It needn't be the lowest there, nor its charge the stable one. The cell has one defect for about 100 O, and a uniform background cancels any charge. Its O are matched to the perfect film's by the least movement, which also names any vacant site, and a distance from the defect is from the nearest of that site and its H. r²SCAN and LAK are meta-GGAs, and HSE06 is a screened hybrid. A quadrupole coupling, as NMR sees it, is C_Q = eQV_zz/h, where V_zz is the largest principal value in size of the electric field gradient at the nucleus, with the atoms at rest and no spin. η is that tensor's asymmetry, from 0 to 1, and near 1 the sign of C_Q means little. Q is 2.85783 for ²H, −25.58 for ¹⁷O, 772 for ¹¹⁵In, 107 for ⁷¹Ga and 122 for ⁶⁷Zn, in mb (Pyykkö, Mol. Phys. 116, 1328, 2018), the last good to 8%. The cores are frozen, so their polarisation is left out. The atoms described are any H, any hydroxyl's O, the nearest metal to any H on metal and, where electrons are trapped, the nearby metal or pair of metals whose spheres gain most s electrons in r²SCAN. Beside an H, those must also match the metals that hold the electrons in our DFT code. If that leaves no O or no metal, the most changed one is added, which is that within 4 Å whose 1s level the defect moves most, up or down. In, Ga and Zn count as bonded to O within 2.65, 2.35 and 2.5 Å, and to H within 2.45, 2.2 and 2.25, and H to O within 1.3.", "film's_making": "The film is modelled by 7 cubic, periodic and stoichiometric cells of 168 atoms, with no surface and no hydrogen of their own. A learned potential cooled each from a melt, at 10 K/ps from 1,900 to 700 K, at no pressure. 1 more of this film's cells was dropped for beginning to crystallise. r²SCAN relaxed the cells to zero pressure, though a cube keeps a shear stress of about 1 GPa, and aged them: it put a vacancy (neutral, and +2) or a proton at each O, or a hydride beside each metal atom, relaxed, undid that and relaxed again, and kept any form that was over 0.04 eV lower with no O–O or metal–metal bond. A wider search can still find lower ones. A sputtered or ALD film isn't made so, and its structure may differ.", "known_errors": "Against PySCF's r²SCAN with all electrons in 11 small molecules, the gradients at In, Ga and Zn were on average 10 to 12% too small with the usual potentials, and 2 to 4% with semicore ones, which free the next s and p shells. With either they were about 4% too small at O, and 3% too large at H. In four cells of amorphous InGaZnO₄, semicore potentials raised In's by 10%, Ga's by 9% and Zn's by 4%. No value here is corrected for that. In five defects' cells with the usual potentials, a cutoff of 600 eV or four k-points moved an element's in r²SCAN by under 1% on average. No larger cell was tried, and no second code has repeated a film.", "lab_check": "Against seven measured couplings of Zn, Ga and O in crystalline oxides and hydroxides, r²SCAN's median miss was 20%, which misses our bar of 15%, LAK's 20% and HSE06's 18%. r²SCAN's were 20 to 26% too small at three Ga, 43% at the one Zn, and up to 17% too large at three O. With semicore potentials, which we tried afterwards, its median miss was 18%. We found none at In or H, or in a film.", "series": "Quadrupole couplings: added H atoms in amorphous In–Ga–Zn oxide (In:Ga:Zn = 3:1:2)", "cell": {"name": "cell 6, site 99", "atoms_with_no_defect": "In36 Ga12 Zn24 O96", "side_Å": 12.86, "film's_density_g/cm³": 6.19}, "charge": "+1", "hydrogen_is": "a hydroxyl", "atoms_within_4_Å_of_the_defect_or_described_below,_by_their_numbers_in_this_cell,_xyz_in_Å": "H 168: 0.00 0.00 0.00; O 129: 0.75 -0.01 -0.62; O 122: -1.92 -0.38 0.18; O 113: 0.15 1.30 1.91; In 13: 1.92 1.17 0.76; In 7: -1.62 -0.01 -1.81; Ga 36: -1.21 -1.83 1.05; Zn 49: 0.86 -1.89 -1.50; O 163: 0.44 -2.51 0.52; O 167: -0.39 1.56 -2.65; Zn 52: 0.56 -0.09 3.17; O 117: -0.97 -2.07 -2.28; O 151: 2.26 -0.59 2.25; O 98: -1.15 -1.27 2.85; In 24: -1.32 2.69 1.68; Zn 70: 0.33 3.14 -1.65; O 128: 1.73 3.11 -0.26; O 99: 2.21 -0.83 -2.79; O 116: -1.25 3.43 -0.29; In 2: 2.42 -2.48 1.44; O 93: -3.23 1.41 -1.57; O 126: 3.65 1.19 -0.51; Zn 51: 3.59 -0.47 -1.44; O 165: -3.19 1.44 1.75; Zn 69: -2.53 0.13 3.00; O 124: -2.48 -3.07 0.58", "nuclei": [{"nucleus": "²H of atom 168", "is": "a hydroxyl's H", "neighbours_(and_how_many_O_each_metal_has)": "nearest O at 0.976 and 1.97 Å; its O has Zn at 2.08 Å (5 O), In at 2.16 Å (6 O)", "C_Q_MHz": {"r²SCAN": 0.257, "LAK": 0.256, "HSE06": 0.26}, "η": {"r²SCAN": 0.07, "LAK": 0.07, "HSE06": 0.06}}, {"nucleus": "¹⁷O of atom 129", "is": "a hydroxyl's O", "neighbours_(and_how_many_O_each_metal_has)": "Zn at 2.08 Å (5 O), In at 2.16 Å (6 O); H at 0.976 Å", "from_the_defect_Å": 0.98, "in_the_perfect_film": "Zn at 1.96 Å (5 O), In at 2.10 Å (6 O), In at 2.22 Å (6 O)", "moved_from_there_Å": 0.25, "in_the_perfect_film_in_r²SCAN": {"C_Q_MHz": 4.48, "η": 0.99}, "C_Q_MHz": {"r²SCAN": 5.92, "LAK": -6.14, "HSE06": 6.04}, "η": {"r²SCAN": 0.96, "LAK": 0.91, "HSE06": 0.92}}, {"nucleus": "⁶⁷Zn of atom 49", "is": "the most changed metal within 4 Å", "neighbours": "O at 2.00, 2.06, 2.08, 2.15 and 2.15 Å; nearest metal Zn at 3.04 Å", "from_the_defect_Å": 2.56, "in_the_perfect_film": "O at 1.96, 2.01, 2.06, 2.17 and 2.21 Å; nearest metal In at 2.99 Å", "moved_from_there_Å": 0.04, "in_the_perfect_film_in_r²SCAN": {"C_Q_MHz": -18.4, "η": 0.38}, "C_Q_MHz": {"r²SCAN": -8.0, "LAK": -8.2, "HSE06": -8.0}, "η": {"r²SCAN": 0.64, "LAK": 0.64, "HSE06": 0.7}}], "other_atoms_within_4_Å": {"columns": "the atom (and its neighbours), its distance from the defect in Å, C_Q in MHz in the perfect film in r²SCAN, the same here in r²SCAN, LAK and HSE06, and η here in r²SCAN", "rows": ["O 122 (In2Ga) 1.97 5.18 4.50 4.15 4.74 0.87", "O 113 (In2Zn) 2.32 5.27 5.01 4.61 5.29 0.69", "In 13 (6 O) 2.37 207 169 167 176 0.72", "In 7 (5 O, was 6 O) 2.43 -192 243 241 255 0.92", "Ga 36 (4 O) 2.43 -16.0 10.6 10.6 11.0 0.65", "O 163 (InGaZn2) 2.60 -4.57 -4.33 -4.14 -4.50 0.42", "O 167 (In3Zn) 3.09 -0.93 -1.11 -1.01 -1.15 0.54", "Zn 52 (4 O) 3.22 -21.0 -22.0 -22.2 -22.9 0.51", "O 117 (In2Zn2) 3.23 -2.51 -2.21 -2.15 -2.23 0.52", "O 151 (In3Zn) 3.24 -1.71 -1.55 -1.38 -1.72 0.33", "O 98 (InGaZn2) 3.33 -2.19 -2.08 -1.96 -2.22 0.09", "In 24 (5 O) 3.44 123 110 109 118 0.71", "Zn 70 (5 O) 3.56 -16.2 -12.3 -12.6 -12.7 0.93", "O 128 (InZn3) 3.57 -2.43 -2.72 -2.63 -2.74 0.66", "O 99 (In2Zn2) 3.65 1.52 0.91 -0.81 1.08 0.94", "O 116 (In3Zn) 3.67 -2.20 -2.11 -1.99 -2.21 0.77", "In 2 (5 O) 3.76 116 112 109 118 0.31", "O 93 (In3) 3.86 4.23 4.15 3.81 4.44 0.40", "O 126 (In2Zn2) 3.87 -2.27 2.10 2.10 2.10 0.90", "Zn 51 (4 O) 3.90 18.6 19.0 19.4 19.5 0.63", "O 165 (In3Zn) 3.91 -1.97 -2.10 -2.01 -2.17 0.79", "Zn 69 (4 O) 3.93 -17.7 -16.1 -16.4 -16.5 0.56", "O 124 (InGa2Zn) 3.99 -2.69 -2.80 -2.60 -2.98 0.56"]}, "run_times": ["r²SCAN ground state, with core levels and field gradients, in VASP, 2 runs (168 to 169 atoms): 399 to 914 s each on 16 vCPUs (Intel Xeon).", "LAK ground state, with core levels and field gradients, in VASP (169 atoms): 972 s on 16 vCPUs (AMD EPYC).", "HSE06 ground state, with core levels and field gradients, in VASP (169 atoms): 3,283 s on 16 vCPUs (AMD EPYC)."]}